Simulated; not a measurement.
{"property": "adsorption energy", "adsorbate": "W(NtBu)2(NMe2)2", "adsorbate_name": "bis(tert-butylimido)bis(dimethylamido)tungsten", "adsorbate_formula": "C12H30N4W", "surface": "dried amorphous SiO₂, with strained, exposed Si and 1.4 free OH per nm²", "series": ["Adsorption of compounds of W on dried amorphous SiO₂, with strained, exposed Si and 1.4 free OH per nm², changing the ligands", "Adsorption of W(NtBu)2(NMe2)2 on amorphous SiO₂, changing how the surface is ended"], "definition": "The energy of the slab with one adsorbate, less those of the relaxed clean slab and the free adsorbate, so that a negative one means binding. It has no zero-point, thermal or spin–orbit term.", "method": "Plane-wave PAW DFT, with a dipole correction and Gaussian smearing of 0.01 eV, extrapolated to none. r²SCAN+rVV10 relaxed the slabs at a cutoff of 570 eV with the Γ point. rev-vdW-DF2, RPBE-D3, HSE06-D3 and ωB97M-V are self-consistent single points on those structures, at 510 eV (570 for ωB97M-V). D3 is the dftd3 library's, with zero damping for RPBE and Becke–Johnson damping for HSE06. The free adsorbate is in a box, at Γ, relaxed from a conformer that the learned potential OrbMol chose. The DFT code's cutoffs are the middle of a smooth edge, and its single points have its search for lower electronic states. The slab's runs have no spin, and that with the adsorbate was tested for a magnetic state.", "slab": "The slab was cut from a glass that the learned potential PET-MAD-S 1.6 quenched from the melt, and that r²SCAN+rVV10 relaxed to zero stress. Its lower part is held, and the cut bonds there are capped with H or OH. That potential chose which silanols to condense, and annealed the top, and r²SCAN+rVV10 then chose among several forms. The cell holds 2 copies of that patch, and the counts and areas in its description are for one. Its cell has 116 O, 58 Si and 16 H, and one adsorbate on one side, which is 0.34 per nm².", "search": "The learned potential PET-MAD with D3 and another learned potential proposed poses from 240 starts and 48 further moves. DFT took a few steps in 10 trials, and went on to relax 4. The search was for the whole molecule, and didn't look for its reactions, whose products may lie much lower. Starts were put in contact, so a barrier may lie between the gas and a structure here.", "known_errors": "Against 14 measured energies of small molecules on hydroxylated silica, r²SCAN+rVV10 failed our check. It missed them by 0.51 eV on average (95% of their mean), mostly binding too strongly, and changes between like cases by 0.30 eV (326%). The other methods' errors in the energies were 83% in rev-vdW-DF2, 78% in RPBE-D3, 101% in HSE06-D3 and 93% in ωB97M-V. All but one of those cases set a powder against the best site of a small patch of glass, which has deep hollows and strained Si. They leave out additions across a Si–O bond, by a rule made after the first results. On quartz, the one crystal, r²SCAN+rVV10's error was 5%. None of those adsorbates had W. In 76 adsorptions of molecules on silicon and, less often, its oxide and nitride, mostly weak ones, the mean differences from our values corrected to CCSD(T) were 8% (0.05 eV) for r²SCAN+rVV10, 10% for rev-vdW-DF2, 12% for ωB97M-V, 15% for RPBE-D3 and 17% for HSE06-D3. In 70 random cases, two searches that were at least as thorough as this one differed by over 0.05 eV in five (by up to 1.2 eV, or about 50%), and in a sixth only one of them found a minimum with the molecule whole. So a lower structure is missed in a few per cent or more. In 25 cases, 1.3 to 2 times the area moved the energy by 0.02 eV on average (1%), and 0.19 at most. In 27 cases on nine crystalline faces, a slab half as thick again moved it by 0.01 eV on average (1%) and 0.08 at most, but on rutile TiO₂(110) the thickness moved it by up to 0.3 eV (12%). ", "notes": ["This is one patch of 1.5 nm² of one glass, whose sites differ from each other and from other patches'. It has strained small rings, and hollows about 5 Å deep. Its two silanols are a vicinal pair, with no hydrogen bond. One top Si is strongly flattened, and may be unusually reactive.", "The energies here count from a higher, metastable form."], "in_r²SCAN+rVV10": {"geometry": {"about": "A bond here is a distance within 0.4 Å of the sum of two covalent radii, or 0.3 Å with H.", "binding": "Its W is bonded to 1 O of the surface; 2 of its N are each bonded to 1 Si of the surface.", "bonds_to_the_surface": {"adsorbate W (which had bonds to 4 N) to surface O (which had bonds to 2 Si)": {"ang": [2.08], "bond_index_ICOBI": [0.42]}, "adsorbate N (which had bonds to 2 C and 1 W) to surface Si (which had bonds to 4 O)": {"ang": [1.86, 1.93], "bond_index_ICOBI": [0.58, 0.58]}}, "height_of_its_lowest_N_over_the_outermost_O_ang": 0.51, "its_most_changed_bonds_free_and_adsorbed_ang": {"W–N": [[1.965, 2.212], [1.965, 2.187], [1.766, 1.749], [1.766, 1.754]], "C–N": [[1.45, 1.492], [1.45, 1.49], [1.451, 1.489], [1.45, 1.48]], "C–H": [[1.098, 1.087], [1.099, 1.09], [1.099, 1.09], [1.099, 1.091]]}, "largest_move_in_the_slab_but_for_H_ang": {"O": 0.4}, "shortest_distance_to_its_periodic_images_ang": 8.7}, "parts_of_the_energy_eV": {"straining_the_slab": 2.85, "straining_the_adsorbate": 1.79, "joining_the_two_in_those_shapes": -7.86}, "rVV10's_term_within_the_whole_eV": -0.8, "bader_charges_e": {"net_on_the_adsorbate's_atoms": 0.02, "at_its_closest_bonds_before_and_after": {"adsorbate W (which had bonds to 4 N)": [2.5, 2.52], "surface O (which had bonds to 2 Si)": [-1.66, -1.55], "adsorbate N (which had bonds to 2 C and 1 W)": [-1.22, -1.4], "surface Si (which had bonds to 4 O)": [3.31, 3.31]}}, "dipole_of_the_free_adsorbate_debye": 0.48, "shift_of_the_vacuum_level_on_adsorption_eV": -0.92, "structure": {"about": "In Å, from the slab's nearest atom, with z along the outward normal.", "cell_ang": [[16.904, 0.0, 0.0], [-0.008, 17.164, 0.0], [0.0, 0.0, 34.0]], "adsorbate": ["W -0.15 1.45 2.71", "C -3.80 2.20 4.09", "C -3.02 0.90 3.90", "C -3.88 -0.10 3.12", "C -2.62 0.31 5.25", "N -1.84 1.20 3.12", "H -4.07 2.63 3.12", "H -3.21 2.93 4.64", "H -4.72 2.00 4.65", "H -3.37 -1.06 3.01", "H -4.81 -0.29 3.66", "H -4.12 0.30 2.13", "H -2.00 1.02 5.80", "H -2.06 -0.61 5.12", "H -3.51 0.09 5.85", "C 1.26 -0.25 5.91", "C 1.58 1.14 5.36", "C 1.11 2.21 6.35", "C 3.08 1.28 5.11", "N 0.88 1.32 4.11", "H 0.19 -0.36 6.09", "H 1.58 -1.03 5.21", "H 1.79 -0.41 6.85", "H 1.36 3.21 5.99", "H 0.03 2.15 6.50", "H 1.60 2.06 7.32", "H 3.43 0.53 4.39", "H 3.64 1.15 6.04", "H 3.31 2.27 4.70", "C 1.78 -0.77 1.91", "N 0.33 -0.47 1.77", "C -0.46 -1.62 2.27", "H 2.03 -1.61 1.26", "H 2.38 0.09 1.63", "H 1.99 -1.04 2.95", "H -1.50 -1.49 2.01", "H -0.35 -1.68 3.36", "H -0.09 -2.55 1.82", "C -1.29 4.38 2.68", "N -0.07 3.62 2.30", "C 1.05 4.26 3.06", "H -2.17 3.96 2.20", "H -1.18 5.43 2.37", "H -1.41 4.35 3.76", "H 1.96 3.69 2.96", "H 0.76 4.30 4.11", "H 1.22 5.27 2.69"], "nearest_atoms_of_the_slab": ["Si 0.00 0.00 0.00", "Si 0.24 3.29 0.42", "O 0.48 1.66 0.74", "O -1.52 3.12 0.29", "O 1.87 3.76 0.62", "O -0.19 -1.62 -0.52", "O -4.02 2.18 0.45", "O 2.96 6.09 0.97", "H -4.93 -1.78 0.79", "O 1.36 0.22 -0.96", "O -1.62 0.52 0.02", "O -1.14 -5.20 0.90", "O -5.43 -2.53 1.14", "Si -2.49 1.93 -0.19", "Si 3.12 4.66 0.20", "O 5.28 1.66 1.42", "O 0.21 -4.27 -1.06", "O 1.89 -2.54 -1.98", "H 3.37 6.86 0.55", "Si 0.33 -2.73 -1.59", "O 0.25 3.81 -1.18", "O 4.57 4.02 0.65", "Si 0.19 -5.53 -0.05", "Si -5.34 2.66 -0.42", "H 5.99 1.09 1.74", "O -6.74 2.90 0.45"]}}, "orbital_levels_from_the_vacuum_eV": {"about": "A thin slab's edges differ from a thick crystal's, and may be those of either face. An empty level within 1.2 eV of the vacuum is left out.", "r²SCAN+rVV10": {"clean_slab_over_the_whole_zone": {"highest_filled": -8.0, "lowest_empty": -2.19}, "free_adsorbate": {"highest_filled": -4.67}, "with_the_adsorbate_on_the_mesh": {"highest_filled": -5.91, "lowest_empty": -1.81, "shares_of_those_on_the_adsorbate": [0.94, 0.95]}}, "HSE06": {"clean_slab_over_the_whole_zone": {"highest_filled": -8.93, "lowest_empty": -2.01}, "free_adsorbate": {"highest_filled": -5.24}, "with_the_adsorbate_on_the_mesh": {"highest_filled": -6.53, "lowest_empty": -1.41, "shares_of_those_on_the_adsorbate": [0.94, 0.95]}}}, "runs_below": "They are those on the slab with its adsorbate, and any that ran out of memory. The references' had like inputs, and are left out with their warnings. The first steps were stopped after six on purpose, which the DFT code can call a failure.", "run_times": ["relaxations with a learned potential, and not DFT (237 atoms): 85 s on one shared H100.", "search for poses with the learned potential PET-MAD-S 1.6.0 and D3 (237 atoms): 5,348 s on 16 vCPUs (AMD EPYC).", "run in the DFT code that needed more memory, 11 runs: 30 to 100 s each on 8 vCPUs (AMD EPYC, Intel Xeon).", "r²SCAN+rVV10 first steps from several poses in the DFT code, 3 runs (237 atoms): 461 to 1,059 s each on 16 vCPUs (Intel Xeon).", "r²SCAN+rVV10 relaxation, 4 runs (237 atoms): 229 to 1,112 s each on 16 vCPUs (AMD EPYC, Intel Xeon).", "run in the DFT code that needed more memory, 4 runs: 220 to 1,465 s each on 16 vCPUs (AMD EPYC, Intel Xeon).", "r²SCAN+rVV10 single point, 2 runs (237 atoms): 210 to 583 s each on 32 vCPUs (AMD EPYC, Intel Xeon).", "rev-vdW-DF2 and RPBE single points (237 atoms): 411 s on 16 vCPUs (Intel Xeon).", "HSE06 single point (237 atoms): 839 s on 16 vCPUs (Intel Xeon).", "ωB97M-V single point (237 atoms): 1,356 s on 32 vCPUs (AMD EPYC)."]}